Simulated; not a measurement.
{"series": "Interstitial C at the 30° Shockley partial in diamond-cubic elements", "what_changes": "the host", "about": "These values are gathered from the members' own records, and the series may have further members that aren't given here. A pair of members is compared in the methods that have both. The methods disagree on it if two put it in opposite orders, each by more than any stated margin, and it's otherwise too close to tell if one is within that margin. Signs are counted likewise. A percentage is null where the mean size is within the margin. Agreement between methods doesn't show that they're right.", "quantities": [{"quantity": "the binding energy at the best place found, with the Fermi level at mid-gap unless a note says otherwise, in eV (positive for attraction)", "methods_and_checks": ["Plane-wave PAW DFT, on periodic arrays of dislocations 1 to 4 nm apart. r²SCAN relaxed the structures, and the other methods are single points. This kind of calculation missed its small check against measurements. In Si, r²SCAN binds neutral O 44% and neutral B 90% more strongly than measured, and neutral Au 53% more weakly, though measurements average over sites. A weaker check of sites, mostly against images of nitride alloys, passed with 9 of 10: in eight cases in GaN, AlN and diamond (four from one experiment) r²SCAN puts the solute on the observed side of the core, as its size alone would, and in GaN it picks the dislocation that gathers more Al, but not the one that gathers more Mg. Binding energies in other hosts, and the charge levels, are unchecked."], "members": [{"member": "diamond", "r²SCAN": 4.72, "HSE06": 4.96, "dielectric-dependent r²SCAN hybrid": 4.73}, {"member": "Si", "r²SCAN": 1.55, "HSE06": 1.58, "dielectric-dependent r²SCAN hybrid": 1.6}, {"member": "Ge", "note": "Its charge is −1 at the core and 0 in the perfect crystal. Its record lists doubts.", "r²SCAN": 1.83, "HSE06": 1.8, "dielectric-dependent r²SCAN hybrid": 1.86}], "agreement": {"margin": 0.03, "all methods": {"on_each_member's_sign": {"agree": 3, "disagree": 0}, "on_each_pair's_order": {"agree": 3, "disagree": 0}}, "HSE06 against r²SCAN": {"on_each_member's_sign": {"agree": 3, "disagree": 0}, "on_each_pair's_order": {"agree": 3, "disagree": 0}, "mean_difference": 0.08, "mean_absolute_difference_as_percent_of_the_mean_size": 3.7, "mean_absolute_difference_in_changes_between_members_as_percent_of_their_mean_size": 8.5}, "dielectric-dependent r²SCAN hybrid against r²SCAN": {"on_each_member's_sign": {"agree": 3, "disagree": 0}, "on_each_pair's_order": {"agree": 3, "disagree": 0}, "mean_difference": 0.03, "mean_absolute_difference_as_percent_of_the_mean_size": 1.1, "mean_absolute_difference_in_changes_between_members_as_percent_of_their_mean_size": 1.3}}}]}